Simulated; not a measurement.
{"material": "amorphous SiO₂/largely crystalline HfO₂ with an oxide layer of 50% Y and 50% Zr", "family": "dipole layers between amorphous silica and largely crystalline hafnia", "design": {"dopant": "Y", "codopant": "Zr", "share": 50}, "added_cations_1e14_per_cm2": {"Y": 3.63, "Zr": 3.63}, "method": "Learned potentials made this structure. NEP89 quenched the two films, and PET-MAD relaxed them, and then, with every mass set to 25 u, melted the middle of the stack at 5000 K, held it at 3200 K for 4.5 ps, cooled it to 1400 K in 9 ps and then to 100 K, and relaxed it. r²SCAN at 500 eV (PAW, Γ point, dipole correction) then relaxed it for up to 12 steps, towards 0.12 eV/Å. Atoms tagged 0 stayed where the potentials put them, and those tagged 2 moved as one body. The undoped stacks' and crystalline oxides' values were calculated beforehand in the DFT code, with the same PAW files. A threshold shift is the vacuum step of a blank, which is the same stack with a layer of HfO₂, less this stack's.", "check_against_measurements": "This method missed its check: for six elements, differences between mean shifts were 0.32 V off, where 0.25 was allowed and predicting no change gives 0.44. That supports a large change's direction, and not its size. The other quantities are unchecked. Measured with Y alone, in other stacks: −0.14 V for 0.1 nm of its oxide, and −0.22 V for 0.7 nm (Zheng et al., IEEE Transactions on Electron Devices, 2022). No measured shift was compared for Zr.", "limits": "There is no silicon channel, gate metal or fixed charge, and the layer was put at the interface by hand. The potentials have no explicit long-range electrostatics. PET-MAD's energies favour large dipoles more than r²SCAN's do, so it probably exaggerates differences between layers. The slab's free faces can set its gap. The melt's height is fixed by an assumed volume for each oxide, which the added thickness mostly repeats.", "note": "This is one small glass. Its step scatters from glass to glass by 0.6 to 1.2 V, depending on the layer, so only the mean of many is a prediction. A state's shares are as the DFT code divides it among the atoms, and another division would give other shares.", "zero_of_the_shifts": "The blank only adds HfO₂ to HfO₂, which should shift nothing, yet its vacuum step lies 0.26 ± 0.05 V from that of the stack with no layer, for an unknown cause. So the zero of these shifts is unsure by about that much, and those from the blank were mostly more negative than the measured ones.", "threshold_shift_of_all_cells_V": {"mean": -0.286, "standard_error": 0.068, "cells": 128, "mean_from_the_stack_with_no_layer": -0.021}, "r2SCAN": {"vacuum_step_hafnia_less_silica_eV": -1.337, "slab_gap_eV": 4.325, "highest_filled_state_shares": {"O": 0.95, "Si": 0.0, "Hf": 0.05, "Zr": 0.0, "Y": 0.0}, "lowest_empty_state_shares": {"O": 0.4, "Si": 0.01, "Hf": 0.19, "Zr": 0.26, "Y": 0.15}, "threshold_shift_V": -0.504, "largest_force_left_eV_per_angstrom": 0.41, "dopants": {"Y": {"effective_coordination_number": 5.13, "oxygen_bond_angstrom": 2.264, "share_of_its_oxygens_on_Si": 0.46, "share_of_its_oxygens_on_Hf": 0.54}, "Zr": {"effective_coordination_number": 5.43, "oxygen_bond_angstrom": 2.084, "share_of_its_oxygens_on_Si": 0.3, "share_of_its_oxygens_on_Hf": 0.6}}, "Si_O_Si_bridges": 43, "oxygens_on_one_Si": 11, "O_O_bonds": 0}, "structure_from_the_learned_potentials": {"cell_angstrom": [10.5, 10.5, 29.0], "elements": "O Si O Si O O Si Si O Si O Si O O O O Si O O O O Si Si O O O Si O O O O O Si O O O O Si O O O O Si O O Si Si Si O O O Si O O Si O O O O O O Si Si O O O O O Si Si Si Si O Hf O O Hf O O O Hf Hf O O O Hf O Hf O Hf O O Hf O O O O Hf O O O O O Hf Hf O O Hf Hf O O Hf Hf O Hf O O Hf O O O O O O O O Hf O Hf O Hf O O O O O O Hf O O O Hf Hf Hf Zr O O O O O Y Y Y O O Y O Zr O Zr O O Zr O O O", "tags": "0011100001111100010101111001100101010111011010111111001101100000000000111122222221121211112122221211111121212222222221211112222111221212111121111111111111111111111111", "positions_angstrom": [[10.264, 2.8, 5.294], [2.263, 7.018, 6.839], [7.405, 5.776, 12.448], [8.114, 2.349, 10.912], [5.664, 9.782, 10.785], [3.798, 2.827, 8.084], [10.419, 5.594, 7.334], [8.931, 3.667, 5.803], [3.517, 6.931, 5.836], [4.923, 4.439, 14.452], [4.771, 1.507, 9.954], [3.672, 2.644, 9.734], [8.207, 4.048, 10.649], [5.423, 0.578, 13.13], [2.628, 7.058, 8.419], [5.298, 7.05, 7.659], [6.586, 6.3, 8.252], [10.016, 4.546, 13.279], [7.691, 7.498, 8.317], [8.883, 6.504, 10.439], [1.378, 5.684, 6.655], [0.835, 0.352, 14.341], [4.796, 9.906, 12.184], [9.487, 2.342, 9.787], [3.413, 6.517, 11.043], [4.754, 1.205, 6.142], [3.985, 2.627, 6.479], [7.334, 1.218, 9.934], [1.379, 1.241, 13.037], [5.816, 10.239, 8.113], [1.142, 0.468, 5.924], [4.831, 8.584, 13.073], [9.658, 3.0, 8.364], [3.271, 10.375, 11.769], [2.437, 2.69, 5.931], [2.023, 4.687, 12.615], [10.167, 6.987, 8.111], [7.623, 5.54, 10.884], [3.87, 4.001, 10.599], [0.722, 0.071, 10.873], [7.506, 3.908, 5.017], [1.45, 8.196, 10.367], [5.941, 0.419, 9.643], [3.308, 9.922, 7.234], [6.876, 2.509, 12.063], [5.055, 7.336, 6.072], [0.574, 9.415, 9.778], [9.058, 7.51, 9.169], [6.435, 5.783, 9.797], [9.32, 2.153, 12.076], [9.512, 8.962, 9.675], [3.423, 5.059, 11.796], [1.452, 8.335, 6.331], [1.031, 9.946, 8.331], [2.206, 6.822, 9.973], [2.278, 2.088, 10.535], [5.306, 8.948, 5.849], [1.266, 5.553, 10.161], [7.979, 9.717, 16.494], [5.923, 6.235, 5.207], [10.247, 4.506, 8.516], [1.723, 9.815, 6.909], [6.281, 4.722, 5.778], [6.855, 5.044, 7.267], [4.933, 3.802, 5.85], [8.547, 2.899, 7.186], [9.44, 5.187, 6.113], [0.447, 2.175, 7.779], [0.943, 2.064, 6.21], [4.836, 10.209, 6.807], [1.976, 0.799, 11.561], [6.353, 1.848, 13.431], [4.52, 5.061, 12.987], [0.57, 9.248, 18.76], [0.645, 6.415, 23.92], [0.639, 8.857, 23.981], [9.394, 2.469, 23.559], [2.39, 6.464, 21.961], [4.14, 6.414, 23.918], [2.391, 1.216, 21.977], [2.39, 7.71, 23.55], [1.136, 5.39, 14.547], [7.577, 7.602, 14.81], [9.391, 9.189, 22.168], [3.771, 4.424, 15.565], [5.893, 2.469, 23.559], [4.242, 2.523, 19.554], [2.431, 1.493, 19.682], [6.24, 7.995, 18.728], [2.394, 6.542, 19.792], [5.888, 6.468, 21.96], [2.303, 5.278, 18.221], [0.644, 5.051, 22.443], [2.391, 3.934, 22.162], [7.642, 8.857, 23.983], [0.642, 3.613, 23.978], [7.642, 0.034, 20.268], [9.391, 7.712, 23.552], [9.323, 2.792, 18.041], [2.223, 2.637, 17.956], [9.419, 0.227, 18.333], [2.394, 10.404, 18.401], [0.66, 2.617, 19.882], [9.575, 6.491, 19.893], [4.141, 10.303, 22.459], [9.387, 5.286, 18.299], [9.394, 6.464, 21.964], [2.3, 8.51, 16.14], [7.643, 10.305, 22.462], [5.893, 3.939, 22.164], [7.643, 1.171, 23.936], [2.392, 2.466, 23.559], [0.641, 10.303, 22.46], [9.395, 3.935, 22.16], [7.645, 5.051, 22.441], [0.645, 1.17, 23.936], [4.14, 8.855, 23.98], [9.471, 1.54, 19.877], [4.143, 1.169, 23.935], [5.501, 2.937, 14.271], [0.731, 7.775, 20.121], [7.691, 2.716, 20.151], [0.674, 5.246, 20.258], [5.893, 9.193, 22.172], [7.645, 3.614, 23.974], [5.892, 1.22, 21.977], [5.891, 7.711, 23.55], [6.073, 5.519, 14.926], [7.617, 9.426, 18.51], [0.293, 8.763, 16.719], [4.141, 5.05, 22.442], [2.39, 9.189, 22.168], [7.652, 5.548, 20.274], [9.392, 1.216, 21.978], [2.308, 7.995, 18.171], [7.64, 6.416, 23.914], [4.083, 7.753, 19.981], [0.692, 3.973, 18.138], [9.12, 8.153, 18.871], [4.068, 5.268, 20.308], [4.141, 3.612, 23.975], [7.707, 4.061, 18.638], [4.193, 9.235, 18.64], [5.706, 6.403, 19.853], [9.38, 2.687, 13.975], [0.744, 4.296, 16.073], [10.412, 1.449, 15.187], [9.974, 6.642, 14.823], [4.288, 8.663, 16.548], [5.941, 5.093, 18.32], [0.232, 4.069, 11.142], [5.396, 7.675, 14.853], [4.006, 3.952, 17.748], [2.082, 10.191, 15.088], [4.183, 0.058, 20.299], [8.214, 1.486, 16.603], [10.221, 9.696, 13.995], [5.918, 1.463, 19.763], [6.632, 2.502, 17.797], [9.297, 8.589, 15.341], [8.32, 3.856, 15.221], [5.822, 0.032, 18.292], [8.146, 5.662, 14.297], [0.592, 0.091, 20.323], [2.321, 6.968, 14.96], [7.658, 1.453, 14.359]]}, "structure_after_r2SCAN": {"cell_angstrom": [10.5, 10.5, 29.0], "elements": "O Si O Si O O Si Si O Si O Si O O O O Si O O O O Si Si O O O Si O O O O O Si O O O O Si O O O O Si O O Si Si Si O O O Si O O Si O O O O O O Si Si O O O O O Si Si Si Si O Hf O O Hf O O O Hf Hf O O O Hf O Hf O Hf O O Hf O O O O Hf O O O O O Hf Hf O O Hf Hf O O Hf Hf O Hf O O Hf O O O O O O O O Hf O Hf O Hf O O O O O O Hf O O O Hf Hf Hf Zr O O O O O Y Y Y O O Y O Zr O Zr O O Zr O O O", "tags": "0011100001111100010101111001100101010111011010111111001101100000000000111122222221121211112122221211111121212222222221211112222111221212111121111111111111111111111111", "positions_angstrom": [[10.264, 2.8, 5.294], [2.263, 7.018, 6.839], [7.526, 5.292, 12.261], [8.166, 2.308, 10.78], [5.733, 9.838, 10.794], [3.798, 2.827, 8.084], [10.419, 5.594, 7.334], [8.931, 3.667, 5.803], [3.517, 6.931, 5.836], [5.16, 4.593, 14.232], [4.897, 1.542, 9.918], [3.801, 2.666, 9.695], [7.952, 3.854, 10.136], [5.466, 0.609, 13.177], [2.628, 7.058, 8.419], [5.298, 7.05, 7.659], [6.586, 6.3, 8.252], [10.271, 4.554, 13.073], [7.691, 7.498, 8.317], [8.86, 6.352, 10.346], [1.378, 5.684, 6.655], [1.002, 0.271, 14.083], [4.84, 9.976, 12.159], [9.629, 2.298, 9.789], [3.492, 6.564, 10.946], [4.754, 1.205, 6.142], [3.985, 2.627, 6.479], [7.494, 1.099, 9.797], [1.398, 1.408, 12.898], [5.816, 10.239, 8.113], [1.142, 0.468, 5.924], [4.853, 8.616, 12.983], [9.658, 3.0, 8.364], [3.33, 10.475, 11.729], [2.437, 2.69, 5.931], [2.297, 4.593, 12.464], [10.167, 6.987, 8.111], [7.615, 5.326, 10.679], [4.049, 4.052, 10.466], [0.787, 0.139, 10.798], [7.506, 3.908, 5.017], [1.522, 8.251, 10.393], [6.037, 0.418, 9.61], [3.308, 9.922, 7.234], [6.852, 2.365, 11.825], [5.055, 7.336, 6.072], [0.59, 9.415, 9.782], [9.055, 7.468, 9.177], [6.36, 5.821, 9.782], [9.301, 2.384, 12.053], [9.547, 8.888, 9.756], [3.645, 5.112, 11.65], [1.452, 8.335, 6.331], [1.031, 9.946, 8.331], [2.22, 6.858, 9.968], [2.375, 2.175, 10.482], [5.306, 8.948, 5.849], [1.26, 5.611, 10.184], [8.103, 9.28, 15.991], [5.923, 6.235, 5.207], [10.247, 4.506, 8.516], [1.723, 9.815, 6.909], [6.281, 4.722, 5.778], [6.855, 5.044, 7.267], [4.933, 3.802, 5.85], [8.547, 2.899, 7.186], [9.44, 5.187, 6.113], [0.447, 2.175, 7.779], [0.943, 2.064, 6.21], [4.836, 10.209, 6.807], [2.039, 0.871, 11.465], [6.461, 1.885, 13.287], [4.794, 5.187, 12.762], [0.834, 8.985, 18.24], [0.905, 6.168, 23.36], [0.9, 8.609, 23.422], [9.654, 2.222, 22.999], [2.65, 6.217, 21.401], [4.4, 6.166, 23.358], [2.652, 0.969, 21.417], [2.65, 7.463, 22.99], [1.436, 5.244, 14.266], [8.028, 7.588, 13.952], [9.651, 8.942, 21.608], [3.901, 4.526, 15.234], [6.153, 2.221, 22.999], [4.45, 2.275, 19.11], [2.67, 1.222, 19.129], [6.445, 7.752, 18.229], [2.621, 6.268, 19.21], [6.148, 6.221, 21.401], [2.39, 4.979, 17.644], [0.904, 4.804, 21.883], [2.651, 3.687, 21.602], [7.902, 8.61, 23.423], [0.902, 3.366, 23.418], [7.899, -0.233, 19.758], [9.651, 7.465, 22.992], [9.453, 2.426, 17.467], [2.525, 2.339, 17.39], [9.618, -0.11, 17.832], [2.664, 10.132, 17.872], [0.875, 2.342, 19.257], [9.856, 6.165, 19.341], [4.402, 10.056, 21.899], [9.704, 4.932, 17.763], [9.654, 6.217, 21.404], [2.623, 8.501, 15.653], [7.903, 10.057, 21.902], [6.153, 3.692, 21.604], [7.903, 0.924, 23.376], [2.652, 2.219, 23.0], [0.902, 10.056, 21.9], [9.655, 3.687, 21.6], [7.905, 4.804, 21.881], [0.905, 0.922, 23.376], [4.4, 8.608, 23.42], [9.68, 1.264, 19.319], [4.403, 0.922, 23.375], [5.734, 3.076, 14.111], [0.985, 7.496, 19.565], [7.932, 2.474, 19.585], [0.952, 4.994, 19.78], [6.153, 8.946, 21.612], [7.905, 3.366, 23.414], [6.152, 0.973, 21.417], [6.151, 7.464, 22.99], [6.318, 5.658, 14.746], [7.905, 9.089, 18.05], [0.623, 8.699, 16.221], [4.401, 4.803, 21.883], [2.651, 8.942, 21.609], [7.915, 5.275, 19.697], [9.653, 0.968, 21.418], [2.615, 7.738, 17.63], [7.9, 6.169, 23.354], [4.324, 7.47, 19.474], [0.907, 3.567, 17.499], [9.39, 7.795, 18.291], [4.304, 4.981, 19.68], [4.401, 3.365, 23.416], [7.945, 3.817, 18.032], [4.49, 8.969, 18.165], [5.954, 6.137, 19.307], [9.681, 2.722, 13.987], [0.83, 3.74, 15.423], [10.395, 1.074, 14.999], [10.216, 6.454, 14.711], [4.6, 8.621, 16.116], [6.208, 4.909, 17.748], [0.512, 3.892, 11.045], [5.962, 7.877, 14.568], [4.262, 3.74, 17.345], [2.368, 10.267, 14.739], [4.475, -0.188, 19.74], [8.134, 1.057, 16.229], [10.648, 9.495, 13.507], [6.162, 1.247, 19.228], [6.682, 2.332, 17.338], [9.652, 8.423, 14.835], [8.496, 3.856, 15.078], [6.204, -0.177, 17.735], [8.413, 5.569, 13.983], [0.854, -0.148, 19.77], [2.427, 6.936, 14.558], [7.792, 1.45, 14.144]]}, "run_times": ["melt and quench of 2 cells with the learned potential PET-MAD, 64 runs (166 atoms): 2,063 to 6,118 s each on 4 vCPUs (AMD EPYC, Intel Xeon).", "r²SCAN relaxation, 128 runs (166 atoms): 125 to 1,102 s each on 16 vCPUs (AMD EPYC, Intel Xeon).", "HSE06 single point, 4 runs (166 atoms): 423 to 1,475 s each on 16 vCPUs (AMD EPYC, Intel Xeon)."]}